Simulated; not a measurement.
{"formula": "Cs5BaI6", "space_group": "C2/m", "property": "relaxed structure and formation energy", "method": {"name": "r²SCAN+rVV10", "program": "our DFT code"}, "notes": ["A learned potential took the relaxation's first steps, and DFT finished it. No distortion of lower symmetry was looked for, except any that an order of spins or orbitals brings, so the crystal may be unstable against one.", "The values with spin–orbit coupling rest on a further run, with no atom moved. All the others leave it out. In our tests on six compounds, our DFT code and VASP differed by 0.01 eV per atom on average in the coupling's effect on the formation energy.", "The hull is built from a list of measured and predicted phases of these elements, in the same method. Most of those were relaxed by a learned potential and then loosely by DFT, which in a few left the potential's cell as it was.", "The states at the Fermi level are averaged over about 0.1 eV.", "A label such as Cs1 counts that element's sites, in the structure's order.", "The formation energy is relative to bcc Cs, bcc Ba and solid I₂.", "Our list of phases has no other structure of this formula, so none was compared."], "structure": {"cell": {"a": 9.263, "b": 15.901, "c": 9.203, "beta": 109.29}, "sites": [["Cs", "2a", 0, 0, 0], ["Cs", "4g", 0, 0.3235, 0], ["Cs", "4h", 0, 0.1637, 0.5], ["Ba", "2d", 0, 0.5, 0.5], ["I", "4i", 0.2745, 0, 0.7433], ["I", "8j", 0.232, 0.3446, 0.7327]], "relaxed_in": "r²SCAN+rVV10", "before_relaxation": {"source": "a calculated one from the Alexandria database", "space_group": "C2/m", "cell": {"a": 9.528, "b": 16.408, "c": 9.556, "beta": 109.3}, "sites": [["Cs", "2a", 0, 0, 0], ["Cs", "4g", 0, 0.3275, 0], ["Cs", "4h", 0, 0.166, 0.5], ["Ba", "2d", 0, 0.5, 0.5], ["I", "4i", 0.2756, 0, 0.7335], ["I", "8j", 0.2294, 0.348, 0.7306]]}}, "values": {"formation_energy_eV_per_atom": -1.69, "energy_above_hull_meV_per_atom": 76, "cohesive_energy_eV_per_atom": 2.93, "band_gap_eV": 0.0, "states_at_fermi_level_per_eV_per_atom": 0.41, "unenhanced_sommerfeld_coefficient_mJ_per_K2_per_mol_of_atoms": 0.97, "density_g_per_cm3": 4.06, "volume_Å3_per_atom": 53.31, "magnetic_order": "none", "formation_energy_with_spin_orbit_eV_per_atom": -1.678, "band_gap_with_spin_orbit_eV": 0.0, "states_at_fermi_level_with_spin_orbit_per_eV_per_atom": 0.41, "dimensions_of_bonding": 3, "is_polar": false, "nearest_neighbours_Å": {"Ba–I": 3.5, "Cs–I": 3.78}, "neighbours": {"Cs1": "6 I (4 at 3.78 and 2 at 4.00 Å) [CsI₆ octahedron, angles 82 to 98°]", "Cs2": "6 I (2 at 3.78, 2 at 3.82 and 2 at 3.91 Å) [CsI₆ octahedron, angles 81 to 95°]", "Cs3": "6 I (2 at 3.78, 2 at 3.80 and 2 at 3.81 Å) [CsI₆ octahedron, angles 82 to 95°]", "Ba": "6 I (4 at 3.50 and 2 at 3.53 Å) [BaI₆ octahedron]", "I1": "1 Ba at 3.53 Å and 5 Cs (2 at 3.81, 2 at 3.82 and 1 at 4.00 Å)", "I2": "1 Ba at 3.50 Å and 5 Cs (3 at 3.78, 1 at 3.80 and 1 at 3.91 Å)"}, "lowest_mixture_of_other_formulas": [{"formula": "CsI", "space_group": "Pm-3m", "share_of_atoms": 0.792, "formation_energy_eV_per_atom": -1.802, "structure_is_from": "the Materials Project"}, {"formula": "CsBa2I5", "space_group": "P2_1/c", "share_of_atoms": 0.167, "formation_energy_eV_per_atom": -2.039, "structure_is_by_analogy": true}, {"formula": "Ba", "share_of_atoms": 0.042}], "energy_above_that_mixture_meV_per_atom": 76}, "notes_on_the_results": {"notes": ["The relaxed crystal is itself among the listed phases, one from Alexandria.", "No moments survive from a start with parallel spins.", "Its Fermi level lies about 0.3 eV above a gap of about 4.5 eV, with 1 electron between them for every 12 atoms."], "on_the_method": {"known_error": "On compounds with a large volume per atom in our tests, it missed measured formation enthalpies by 0.06 eV per atom and volumes by 1.7% on average. Its competing phases and elements may have used any of our builds. Put on one zero, their energies agreed within 0.13 meV per atom in nine of ten, but about one magnetic run in fifty ended in another state."}}, "run_times": {"relaxation_and_ground_state": ["The learned potential PET-MAD, first guess at the structure, which DFT may not use (12 atoms): 13 s on 4 vCPUs (Intel Xeon).", "Our DFT code, r²SCAN+rVV10 single point, 2 runs (12 atoms): 20 s (36 k-points, light settings) and 45 s (20 k-points, spin-polarised) on 4 vCPUs (Intel Xeon).", "Our DFT code, r²SCAN+rVV10 single point (12 atoms, 36 k-points, spin-polarised, light settings): 11 s on 16 vCPUs (Intel Xeon).", "Our DFT code, r²SCAN+rVV10 relaxation, 2 runs (12 atoms): 38 s (160 k-points, 4 steps) and 39 s (4×4×4 k-mesh, 6 steps) on 16 vCPUs.", "Our DFT code, r²SCAN+rVV10 single point with band energies (12 atoms, 84 k-points, bands at 136 k-points): 46 s on 16 vCPUs (Intel Xeon).", "Our DFT code, r²SCAN+rVV10 single point with density of states (12 atoms, 36 k-points, 288-point k-mesh for the density of states): 24 s on 16 vCPUs (Intel Xeon).", "Our DFT code, r²SCAN+rVV10+SOC single point with density of states (12 atoms, 36 k-points, 288-point k-mesh for the density of states): 80 s on 16 vCPUs (Intel Xeon).", "Together these used 69 vCPU-minutes."]}}